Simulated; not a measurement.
{"formula": "La4PtAl12", "space_group": "Im-3m", "property": "electric field gradients and quadrupole couplings", "method": {"name": "r²SCAN", "program": "dft", "known_error": "In our tests on 74 crystals, 83 quadrupole couplings of various elements lay typically 10% from the measured ones, and within 25% four times in five, though small ones can be far off."}, "notes": ["The gradients are for atoms at rest. Vzz is the tensor's principal value of largest size. A coupling is the size of eQVzz/h, for the isotope's tabulated quadrupole moment Q (Stone, IAEA, INDC(NDS)-0833, 2021). A site's number counts its element's sites in the structure's order.", "Spin–orbit coupling is left out, which can move the gradients at and beside Pt. In our tests it moved some heavy elements' by next to nothing, and Bi's in Bi₂Se₃ by over half."], "caution": "Some of these results are doubtful; see the notes after them.", "structure": {"cell": {"a": 8.917}, "sites": [["La", "8c", 0.25, 0.25, 0.25], ["Pt", "2a", 0, 0, 0], ["Al", "12d", 0.25, 0, 0.5], ["Al", "12e", 0.2927, 0, 0]], "relaxed_in": "r²SCAN", "starting_structure": "a guess, made by putting other elements into a known structure and scaling its cell"}, "values": {"sites": {"La": {"Vzz_1e21_V_per_m2": 6.32, "asymmetry": 0.0, "isotope": "139La", "quadrupole_coupling_size_MHz": 31.5, "highest_NQR_line_MHz": 6.75}, "Pt": {"Vzz_1e21_V_per_m2": 0.0}, "Al1": {"Vzz_1e21_V_per_m2": 1.89, "asymmetry": 0.0, "Vzz_axis": "along ⟨100⟩", "isotope": "27Al", "quadrupole_coupling_size_MHz": 6.72, "highest_NQR_line_MHz": 2.01}, "Al2": {"Vzz_1e21_V_per_m2": -0.42, "asymmetry": 0.0, "Vzz_axis": "along ⟨100⟩ (towards a neighbouring Pt)", "isotope": "27Al", "quadrupole_coupling_size_MHz": 1.5, "highest_NQR_line_MHz": 0.451}}}, "ground_state": {"method": "r²SCAN", "program": "dft", "energy_above_hull_meV_per_atom": 76, "magnetic_order": "none"}, "notes_on_the_results": {"notes": ["By Löwdin's projections, Al1's p orbital along the axis of Vzz holds 0.61 electrons, and the two across it 0.72 each on average; Al2's p orbital along the axis of Vzz holds 0.72 electrons, and the two across it 0.67 each on average. These counts move charge from anions to cations, so they compare only between sites with like neighbours, and to about 0.03 electron. In our tests an imbalance of under 0.2 electron followed the gradient poorly.", "At La, a coarser mesh of k-points may change the gradient by up to a quarter, or by 0.04 × 10²¹ V/m² where it is small."]}, "run_times": {"this_property": ["r²SCAN single point with electric field gradients (17 atoms, 500 k-points): 8 s on 16 vCPUs (AMD EPYC).", "r²SCAN single point with electric field gradients (17 atoms, 7×7×7 k-mesh): 11 s on 4 vCPUs (AMD EPYC).", "r²SCAN single point (17 atoms, 7×7×7 k-mesh): 14 s on 4 vCPUs (AMD EPYC).", "Together these used 3.8 vCPU-minutes."]}}